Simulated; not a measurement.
{"formula": "Rb", "space_group": "Fm-3m", "property": "plasma frequency and Fermi velocity", "method": {"name": "r²SCAN", "program": "The DFT code and BoltzTraP2 26.3.1", "known_error": "In our tests on 28 metals, its plasma frequencies missed the measured ones by 13% in the median and were mostly too high, most of all in the magnets Fe and FeSn, at 1.7 and 2.6 times the measured."}, "notes": ["BoltzTraP2 interpolated the bands from 84 irreducible k-points. The sums over the Fermi surface are at 300 K, without spin–orbit coupling. The plasma frequency is Drude's, unscreened. All electrons are taken to have one mean free path λ, which isn't calculated. Correlations that make electrons heavier are left out."], "structure": {"cell": {"a": 7.252}, "sites": [["Rb", "4a", 0, 0, 0]], "relaxed_in": "r²SCAN", "starting_structure": "a calculated one from the Materials Cloud three-dimensional crystals database, as copied in the data set Massive Atomic Diversity"}, "values": {"plasma_frequency_eV": 3.87, "rms_fermi_velocity_1e5_m_per_s": 8.08, "resistivity_times_mean_free_path_1e-16_ohm_m2": 26.5}, "measured": ["Measured on Rb (Im-3m): plasma energy 3.65 eV (from optical plasma edge, core polarisation neglected)."], "ground_state": {"method": "r²SCAN", "program": "dft", "energy_above_hull_meV_per_atom": 0, "magnetic_order": "none"}, "notes_on_the_results": {"notes": ["On their own k-mesh, these sums have 0.83 states per eV and atom at the Fermi level."]}, "run_times": {"this_property": ["r²SCAN single point with band energies, 3 runs (1 atom, 8×8×8 k-mesh): from 7 s (bands at 35 k-points) to 12 s (bands at 320 k-points) on 4 vCPUs (AMD EPYC), summing to 27 s.", "BoltzTraP2, band interpolation and Boltzmann transport, 2 runs (1 atom, 1 band): 5 s (35 irreducible k-points) and 7 s (84 irreducible k-points) on 4 vCPUs (Intel Xeon).", "Together these used 2.6 vCPU-minutes."]}}